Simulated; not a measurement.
{"formula": "NbVO4", "space_group": "I4_1/a", "property": "magnetocrystalline anisotropy and orbital moments", "method": {"name": "r²SCAN with spin–orbit coupling, in the projected form, by second variation", "program": "dft", "known_error": "Our tests hardly cover such a crystal, and so don't give its error. r²SCAN has no unique form for spins that can tilt. On 60 random magnets with small cells, in the DFT code but with older PAW data and coarser k-meshes, the spin–orbit part in its multicollinear form, which we trust less, differed from the projected form's by a median of 21%, and had the other sign for 6. In the projected form, second variation came within 10% of self-consistent runs for 56 of the 58 of those that had both."}, "notes": ["The anisotropy is for 0 K, and includes the dipolar energy. We haven't tested the orbital moments against measurements.", "The remaining notes are on the crystal's structure and ground state.", "In our tests on oxides, the gap in r²SCAN with a U missed measured ones by 0.5 eV on average, and was about as often too wide as too narrow.", "r²SCAN+U can choose the wrong magnetic order, or give one to a crystal that really has none."], "caution": "Some of these results are doubtful; see the notes after them.", "values": {"anisotropy_constant_MJ_per_m3": -0.032, "anisotropy_energy_meV_per_magnetic_atom": -0.012, "easy_plane_at_right_angles_to": "c", "direction_is_clear_of_the_known_error": false, "spin_magnetisation_T": 0.38, "orbital_moments_μB": {"spins along c": {"Nb": -0.002, "V": -0.027}, "spins along a": {"Nb": -0.002, "V": -0.032}}}, "structure": {"origin_choice": 2, "cell": {"a": 4.871, "c": 10.229}, "sites": [["Nb", "4a", 0, 0.25, 0.125], ["V", "4b", 0, 0.25, 0.625], ["O", "16f", 0.2613, 0.001, 0.2827]], "relaxed_in": "r²SCAN+U (U = 1 eV on V)", "starting_structure": "a calculated one from the Materials Project"}, "ground_state": {"method": "r²SCAN+U", "program": "dft", "energy_above_hull_meV_per_atom": 86, "magnetic_order": "ferromagnetic"}, "notes_on_the_results": {"notes": ["These values may be far off, even in sign, since it is an insulator whose V has 2 of one spin's d orbitals, and none of the other's, over 80% full.", "Spin–orbit coupling is added to the collinear state by second variation. In r²SCAN the spin moments within atomic spheres are Nb 0.03, V 1.55 μB. This calculation leaves out the U, so its moments and gap differ from the ground state's. Without spin–orbit coupling, and on a rough k-mesh, the gap is about 0.9 eV.", "The spins come out lying in the plane at right angles to c. Along c they cost 0.0122 meV per magnetic atom more, so K = −0.0321 MJ/m³. K is less than semilocal functionals usually miss by in an insulator, so which direction is easier isn't settled.", "In meV per magnetic atom, the energy along a less that along c is made of −0.0156 from spin–orbit coupling in second variation and +0.0035 from the dipolar fields between the atoms (without a sample's shape). Half the change in each element's spin–orbit energy is Nb −0.0024, V −0.0134, O +0.0001. That splits what two elements cause together equally between them, and would add up to the first part if second order were exact.", "Orbital moments are means over a site's atoms, projected on orthogonalised (Löwdin) atomic orbitals, in second variation, and positive where parallel to the atom's spin.", "The anisotropy field 2|K|/M would be 0.210 T, but no field, magnetic hardness or energy product is given as a value, since K's sign isn't settled.", "The dipolar part is summed over the spin density of the run without spin–orbit coupling. It leaves out each atom's field on itself, taking an atom to be all the points that lie nearest to it. With touching spheres as the atoms, it would be +0.0064 meV per magnetic atom, in place of +0.0035.", "In its projected form, r²SCAN sees the spin density only along the direction that is being tested, so a tilt of the spins away from that direction has no exchange field.", "The finest k-mesh has 1,024 points, with a smearing of 0.05 eV. The directions are compared by their free energies at that smearing. The PAW data and the cutoff, of 594 eV, are the defaults of the DFT code.", "The remaining notes are on the crystal's structure and ground state.", "The crystal lies 86 meV per atom above another structure of this formula, one from OQMD in space group C2/m.", "The gap depends on the magnetic order: on the k-points of the final runs in r²SCAN+U, an order with opposed spins at +2.4 meV per V has a gap about 0.3 eV wider than the given order's."]}, "run_times": {"this_property": ["r²SCAN single point, 2 runs (12 atoms, spin-polarised): 9 s (128 k-points) and 10 s (75 k-points) on 4 vCPUs (Intel Xeon).", "NumPy and SciPy, dipolar sum over the spin density: 7 s on 4 vCPUs (Intel Xeon).", "r²SCAN single point with force-theorem magnetic anisotropy, continued from the converged state, 2 runs (12 atoms, 128 k-points, spin-polarised): 34 s and 93 s (1,024-point k-mesh for the non-self-consistent bands) on 4 vCPUs (Intel Xeon).", "Together these used 10 vCPU-minutes."]}}